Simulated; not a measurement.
{"formula": "Ca2Ni4SiP3", "space_group": "P4mm", "property": "Bader charges", "method": {"name": "r²SCAN, with Bader's analysis of the density", "program": "our DFT code", "known_error": "In our tests on over 100 crystals, our DFT code's and VASP's mean charges of an element differed by 0.01 e in the median, and by about 0.3 e at most, in perchlorates, where our DFT code's match a calculation with all the electrons."}, "notes": ["Sites are numbered by element in the order of the structure's list, and are given only where an element's atoms differ by 0.05 e or more.", "A Bader charge is not an oxidation state: in a salt it's usually smaller, and in an alloy it also counts how the atoms share the space.", "Our own script averages the atoms' charges, and gives any maximum of the density on a bond between two like atoms of a non-metal or metalloid to those atoms.", "Electrons between the atoms, as in an electride, count as an atom's unless the density has a maximum there."], "values": {"mean_charges_e": {"Ca": 1.37, "Ni": -0.11, "Si": 0.21, "P": -0.83}, "charges_of_unlike_sites_e": {"Ni1": 0.03, "Ni2": -0.26, "P1": -1.1, "P2": -0.71, "P3": -0.7}, "mean_basin_volumes_Å3": {"Ca": 12.0, "Ni": 12.6, "Si": 14.8, "P": 18.0}}, "structure": {"cell": {"a": 3.902, "c": 9.403}, "sites": [["Ca", "1a", 0, 0, 0], ["Ca", "1b", 0.5, 0.5, 0.4946], ["Ni", "2c", 0.5, 0, 0.2457], ["Ni", "2c", 0.5, 0, 0.7532], ["Si", "1a", 0, 0, 0.6252], ["P", "1a", 0, 0, 0.373], ["P", "1b", 0.5, 0.5, 0.1239], ["P", "1b", 0.5, 0.5, 0.8737]], "relaxed_in": "r²SCAN", "starting_structure": "a calculated one, made by putting other elements into a structure from the Materials Project or the Crystallography Open Database and relaxing it with the learned potential PET-OMat"}, "ground_state": {"method": "r²SCAN", "program": "our DFT code", "energy_above_hull_meV_per_atom": 12, "magnetic_order": "none"}, "run_times": {"this_property": ["Our DFT code, r²SCAN single point with Bader charges (10 atoms, 600 k-points): 46 s on 4 vCPUs (AMD EPYC)."]}}